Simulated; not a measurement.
{"formula": "C8H12Br2O", "space_group": "P-1", "property": "band gap", "method": {"name": "HSE06, without phonons or spin–orbit coupling, but for the values that name the coupling", "program": "dft", "known_error": "In our tests on crystals of molecules or rare-gas atoms, HSE06's gap was 2 to 4.6 eV narrower than our G₀W₀'s and 3.8 narrower than one measured band gap, though 0.3 above one edge of absorption."}, "notes": ["HSE06's band edges were sought on its k-mesh, at points where the ground state's bands lie at or near their edges, and where its own levels pointed to a narrower gap. So a place that symmetry doesn't fix is usually taken from those bands, and is only rough.", "Coordinates of k are in the reciprocal axes of the conventional cell."], "values": {"band_gap_eV": 5.87, "gap_type": "indirect", "valence_top_at": "near k = (0.31, 0.3, −0.67)", "conduction_bottom_at": "near k = (0.02, 0.43, −0.28)", "least_direct_gap_eV": 5.9, "least_direct_gap_at": "near k = (0.07, −0.45, 0.2)", "band_gap_with_spin_orbit_eV": 5.86}, "structure": {"cell": {"a": 7.489, "b": 7.595, "c": 8.355, "alpha": 111.75, "beta": 100.22, "gamma": 89.91}, "sites": [["C", "2i", 0.002, 0.268, 0.1181], ["C", "2i", 0.0299, 0.7838, 0.7283], ["C", "2i", 0.1425, 0.297, 0.4084], ["C", "2i", 0.1469, 0.4361, 0.2024], ["C", "2i", 0.3057, 0.1743, 0.3911], ["C", "2i", 0.3269, 0.4128, 0.1361], ["C", "2i", 0.3834, 0.1209, 0.2244], ["C", "2i", 0.4622, 0.2961, 0.2046], ["H", "2i", 0.0569, 0.9356, 0.7627], ["H", "2i", 0.0489, 0.1499, 0.0172], ["H", "2i", 0.1213, 0.6896, 0.9455], ["H", "2i", 0.0909, 0.5657, 0.1935], ["H", "2i", 0.117, 0.3393, 0.5419], ["H", "2i", 0.1436, 0.7117, 0.6728], ["H", "2i", 0.2826, 0.0373, 0.1086], ["H", "2i", 0.3911, 0.5522, 0.164], ["H", "2i", 0.4146, 0.2436, 0.504], ["H", "2i", 0.4377, 0.7463, 0.8807], ["H", "2i", 0.4937, 0.0293, 0.2348], ["H", "2i", 0.4625, 0.6091, 0.6668], ["O", "2i", 0.1913, 0.4691, 0.3868], ["Br", "2i", 0.2397, 0.9383, 0.424], ["Br", "2i", 0.2741, 0.3035, 0.8739]], "relaxed_in": "r²SCAN+rVV10", "starting_structure": "a measured one from the Crystallography Open Database"}, "ground_state": {"method": "r²SCAN+rVV10", "program": "dft", "energy_above_hull_meV_per_atom": 128, "band_gap_eV": 4.72, "magnetic_order": "none"}, "notes_on_the_results": {"notes": ["The gap with spin–orbit coupling is HSE06's, less the 0.01 eV that the coupling takes from the gap in r²SCAN on this structure.", "The remaining notes are on the crystal's structure and ground state.", "Its volume ends 7% smaller than in the measured structure from which it began. The calculation leaves out thermal and zero-point expansion."]}, "run_times": {"this_property": ["HSE06 single point with band energies (46 atoms, 18 k-points, bands at 9 k-points): 27 s on 16 vCPUs (AMD EPYC).", "r²SCAN single point, 2 runs (46 atoms): 4 s (3×3×3 k-mesh) and 9 s (100 k-points) on 16 vCPUs (AMD EPYC).", "r²SCAN single point with band energies, 3 runs (46 atoms, 3×3×3 k-mesh): from 8 s (bands at 15 k-points) to 14 s (bands at 78 k-points) on 16 vCPUs (AMD EPYC), summing to 31 s.", "r²SCAN+SOC single point with band energies (46 atoms, 3×3×3 k-mesh, with a search for the band edges over many further k-points): 22 s on 16 vCPUs (AMD EPYC).", "Together these used 25 vCPU-minutes.", "Of these, the runs added for a study of the band edges with spin–orbit coupling (methods run: r²SCAN, r²SCAN+SOC) used 18 vCPU-minutes.", "A calculation may also rest on runs that weren't added for it."]}}